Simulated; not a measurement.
{"formula": "FePt6Zn", "space_group": "P4/mmm", "property": "magnetic ground state among collinear orders", "method": {"name": "r²SCAN", "program": "dft", "known_error": "On metals of V to Ni other than oxides and halides in our tests, it told rightly whether a magnet has a net moment or is an antiferromagnet in 82 of 96, made strong magnets' net moments 14% too large on average, and gave moments to 13 of 22 that have no magnetic order. Its competing phases and elements may have used one too. Put on one zero, their energies agreed within 0.13 meV per atom in nine of ten, but about one magnetic run in fifty ended in another state."}, "notes": ["The moments are spins alone, and a site's is that within a sphere whose radius is about 0.4 of its atom's shortest bond.", "A label such as Pt1 counts that element's sites, in the structure's order.", "The values with spin–orbit coupling rest on a further run, with no atom moved and the spins started along c. All the others leave it out.", "The polarisation is averaged over about 0.1 eV.", "Moments that are too large can reverse the polarisation's sign, as they do in iron.", "In our tests r²SCAN made most magnetic metals' net moments too large, a few by over half. A weak moment can be several times too large, and even a large one may not be real."], "caution": "Some of these results are doubtful; see the notes after them.", "structure": {"cell": {"a": 3.895, "c": 7.759}, "sites": [["Fe", "1a", 0, 0, 0], ["Pt", "1c", 0.5, 0.5, 0], ["Pt", "1d", 0.5, 0.5, 0.5], ["Pt", "4i", 0, 0.5, 0.2468], ["Zn", "1b", 0, 0, 0.5]], "relaxed_in": "r²SCAN", "starting_structure": "a calculated one from the Open Quantum Materials Database"}, "values": {"magnetic_order": "ferromagnetic", "kind_of_order_is_decided_in_this_method": true, "net_moment_μB_per_formula_unit": 4.78, "magnetisation_T": 0.47, "site_moments_μB": {"Fe": 3.56, "Pt1": 0.29, "Pt2": 0.15, "Pt3": 0.25}, "spin_polarisation_at_fermi_level_percent": 17, "with_spin_orbit": {"sizes_of_spin_moments_μB": {"Fe": 3.53, "Pt": {"from": 0.11, "to": 0.25}}, "net_spin_moment_μB_per_formula_unit": 4.52}, "without_it_on_the_same_k_points": {"sizes_of_spin_moments_μB": {"Fe": 3.55, "Pt": {"from": 0.1, "to": 0.24}}, "net_spin_moment_μB_per_formula_unit": 4.5}, "list_of_orders": [{"order": "parallel spins", "energy_meV_per_magnetic_atom": 0}, {"order": "spins opposed in half of the Fe–Fe pairs at 3.89 Å and all at 7.76 Å", "energy_meV_per_magnetic_atom": 17.5}, {"order": "spins opposed in half of the Fe–Fe pairs at 3.89 Å and none at 7.76 Å", "energy_meV_per_magnetic_atom": 19.2}, {"order": "spins opposed in all of the Fe–Fe pairs at 3.89 Å and none at 7.76 Å", "energy_meV_per_magnetic_atom": 28}]}, "ground_state": {"method": "r²SCAN", "program": "dft", "energy_above_hull_meV_per_atom": 0}, "notes_on_the_results": {"notes": ["By their coarse meshes of k-points, the list's energies can be several meV off.", "This is the lowest state found from eight collinear starts. The list's distances and energies, per Fe, are from rougher runs with fewer k-points, on the structure relaxed from parallel spins. With the two compared states relaxed and with the full k-points, the best other state lies 9.6 meV per Fe higher. The list leaves out further states, from +36 up."]}}